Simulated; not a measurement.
{"formula": "Mn2SiO5", "space_group": "Pnnm", "property": "a calculation that gave no result", "of": {"calculation": "magnetocrystalline anisotropy", "settings": {"functional": "r2SCAN", "self-consistent": false}}, "method": {"name": "magnetocrystalline anisotropy, for the crystal as relaxed in r²SCAN+U (U = 1.7 eV on Mn)", "program": "dft"}, "notes": ["The remaining notes are on the crystal's structure and ground state.", "In our tests on oxides, the gap in r²SCAN with a U missed measured ones by 0.5 eV on average, and was about as often too wide as too narrow.", "r²SCAN+U can choose the wrong magnetic order, or give one to a crystal that really has none."], "caution": "The crystal's structure or ground state is in some doubt; see the notes after the results.", "structure": {"cell": {"a": 8.061, "b": 8.356, "c": 5.78}, "sites": [["Mn", "4e", 0, 0, 0.2463], ["Mn", "4g", 0.3609, 0.1213, 0], ["Si", "4g", 0.257, 0.7505, 0], ["O", "4g", 0.1335, 0.0781, 0], ["O", "4g", 0.3627, 0.5802, 0], ["O", "4g", 0.403, 0.8887, 0], ["O", "8h", 0.1472, 0.7674, 0.2317]], "relaxed_in": "r²SCAN+U (U = 1.7 eV on Mn)", "starting_structure": "a calculated one from the Alexandria database"}, "ground_state": {"method": "r²SCAN+U", "program": "dft", "energy_above_hull_meV_per_atom": 34, "magnetic_order": "antiferromagnetic", "kind_of_order_is_decided_in_this_method": false}, "notes_on_the_results": {"notes": ["The anisotropy is not settled, since the spins' response to spin–orbit coupling comes out unstable. An unstable response may be the method's fault, or the calculated collinear order may be no minimum.", "The remaining notes are on the crystal's structure and ground state.", "The magnetic order is undecided, since the lowest states are too close to rank with confidence.", "The gap depends on the order: in r²SCAN+U and on the same k-points, another state, with a net moment of 2.0 μB per formula unit, has a gap that is 0.29 eV narrower.", "In its magnetic order, a distortion strains the crystal by up to 0.2% and shifts atoms by up to 0.01 Å, which is averaged out in the structure that is given."]}, "run_times": {"this_calculation": ["r²SCAN single point with force-theorem magnetic anisotropy, stopped by an error, 3 runs (32 atoms, 36 k-points, spin-polarised): 2.1 to 3.5 min each on 16 vCPUs (AMD EPYC), summing to 7.9 min."]}}